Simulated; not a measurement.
{"formula": "SrCa2F", "space_group": "Fd-3m", "property": "Bader charges", "method": {"name": "r²SCAN+rVV10, with Bader's analysis of the density", "program": "our DFT code", "known_error": "In our tests on over 100 crystals, our DFT code's and VASP's mean charges of an element differed by 0.01 e in the median, and by about 0.3 e at most, in perchlorates, where our DFT code's match a calculation with all the electrons."}, "notes": ["A Bader charge is not an oxidation state: in a salt it's usually smaller, and in an alloy it also counts how the atoms share the space.", "Our own script averages the atoms' charges, and gives any maximum of the density on a bond between two like atoms of a non-metal or metalloid to those atoms.", "Electrons between the atoms, as in an electride, count as an atom's unless the density has a maximum there."], "values": {"mean_charges_e": {"Sr": 1.06, "Ca": -0.03, "F": -0.99}, "mean_basin_volumes_Å3": {"Sr": 32.5, "Ca": 48.6, "F": 15.8}}, "structure": {"origin_choice": 2, "cell": {"a": 10.522}, "sites": [["Sr", "8a", 0.125, 0.125, 0.125], ["Ca", "16d", 0.5, 0.5, 0.5], ["F", "8b", 0.375, 0.375, 0.375]], "relaxed_in": "r²SCAN+rVV10", "starting_structure": "a calculated one from the Alexandria database"}, "ground_state": {"method": "r²SCAN+rVV10", "program": "our DFT code", "energy_above_hull_meV_per_atom": 85, "magnetic_order": "none"}, "run_times": {"this_property": ["Our DFT code, r²SCAN+rVV10 single point with Bader charges (8 atoms, 7×7×7 k-mesh): 36 s on 4 vCPUs (Intel Xeon)."]}}